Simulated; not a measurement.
{"formula": "ZnInAlTe3Se", "space_group": "P1", "property": "refractive index and optical absorption", "method": {"name": "r²SCAN+rVV10 by independent particles, moved to HSE06's gap, without excitons, local fields, phonons or spin–orbit coupling", "program": "dft", "known_error": "In our tests on 54 crystals with direct gaps over 1.2 eV, it missed the refractive index measured below the gap by 3% on average, while Abbe numbers were about a quarter too high, and absorption near the edge was often only half the measured."}, "notes": ["If p, d or f levels of Te form a band edge, spin–orbit coupling mixes them, which can shrink the spread between polarisations.", "The onsets share the error of HSE06's gap. In our tests on 150 semiconductors to which it gave 1 to 4 eV, HSE06 missed the measured gap by 0.3 eV on average, and was up to about 1 eV too narrow in ionic ones.", "The remaining notes are on the crystal's structure and ground state.", "The gap in r²SCAN+rVV10 is typically 20 to 30% too narrow, by our tests.", "With spin–orbit coupling a gap in r²SCAN+rVV10 is usually too narrow, so it needn't be nearer the real one than the gap without."], "caution": "Some of these results are doubtful; see the notes after them.", "values": {"refractive_index_at_long_wavelengths": 2.78, "electronic_permittivity": 7.74, "refractive_index_at_589_nm": 3.22, "refractive_index_at_589_nm_by_polarisation": {"at 57° from b": 3.05, "at 10° from c": 3.19, "at 45° from a": 3.42}, "birefringence_at_long_wavelengths": 0.117, "birefringence_at_589_nm": 0.373, "abbe_number": null, "onset_of_direct_absorption_at_1_per_μm_eV": 2.17, "onset_above_band_gap_eV": 0.12, "onset_of_direct_absorption_at_10_per_μm_eV": 2.62, "direct_absorption_at_589_nm_per_μm": 0.3, "efficiency_of_an_ideal_solar_cell_0.5_μm_thick_by_direct_absorption_percent": 18.0}, "structure": {"cell": {"a": 5.923, "b": 5.919, "c": 7.312, "alpha": 66.11, "beta": 66.42, "gamma": 89.5}, "sites": [["Zn", "1a", 0, 0, 0], ["In", "1a", 0.7546, 0.2362, 0.4863], ["Al", "1a", 0.5191, 0.4771, 0.0029], ["Te", "1a", 0.1608, 0.6351, 0.2533], ["Te", "1a", 0.3626, 0.401, 0.7401], ["Te", "1a", 0.9152, 0.8378, 0.7411], ["Se", "1a", 0.6182, 0.1055, 0.2369]], "relaxed_in": "r²SCAN+rVV10", "starting_structure": "a calculated one from the Open Quantum Materials Database"}, "ground_state": {"method": "r²SCAN+rVV10", "program": "dft", "energy_above_hull_meV_per_atom": 32, "magnetic_order": "none"}, "notes_on_the_results": {"notes": ["Every transition is moved up by 0.37 eV, which makes the least direct gap 2.09 eV, as in HSE06. The band gap in HSE06 is 2.04 eV, and without phonons nothing is absorbed between the two.", "The transition across r²SCAN+rVV10's least direct gap, at Γ, is allowed: its Kane energy 2|p|²/m is 3.28 eV, as a mean over polarisations. Another strong transition lies only 0.05 eV higher, and isn't counted.", "Some polarisation reaches 1 per μm at 2.11 eV, and at 2.44 eV all of them do, a spread of 0.32 eV. The first polarisation lies at 40° from b and the last at 56° from b, 88° apart.", "Up to 9 eV, the mean ε₂, smoothed by 0.1 eV, has a peak of 14 at 5.2 eV.", "Light of 589 nm lies above the direct gap, so the index there is the real part of a complex one, which we haven't tested and which can change fast with the wavelength. The mean index rises by 0.5052 from 656 to 486 nm, for an Abbe number of 4.4, which doesn't count, since the crystal absorbs at or near those wavelengths.", "Sunlight (AM1.5G) offers 13.6 mA/cm² above the band gap of 2.04 eV, of which a film 500 nm thick on a mirror, with no reflection at its front, absorbs 11.2. With only the radiative loss of a perfect absorber with that gap, a film's efficiency would be 18.0%.", "Spin–orbit coupling, which is left out, narrows the least direct gap by 0.24 eV, and may move the onsets by as much. The absorption at 589 nm could then be much stronger."]}, "run_times": {"this_property": ["HSE06 single point with band energies (7 atoms, 48 k-points, bands at 3 k-points): 27 s on 16 vCPUs (AMD EPYC).", "r²SCAN+rVV10 single point with independent-particle optics, 2 runs (7 atoms, 96 k-points): 52 s (1 k-point for the optics, 14 empty bands) and 10 min (38 empty bands, k·p interpolation between the k-points) on 4 vCPUs (AMD EPYC).", "Together these used 52 vCPU-minutes."]}}